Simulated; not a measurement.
{"formula": "K2La(NO3)5·2H2O", "space_group": "Fdd2", "property": "refractive index and optical absorption", "method": {"name": "r²SCAN by independent particles, moved to HSE06's gap, without excitons, local fields, phonons or spin–orbit coupling", "program": "dft", "known_error": "In our tests on 54 crystals with direct gaps over 1.2 eV, it missed the refractive index measured below the gap by 3% on average, while Abbe numbers were about a quarter too high, and absorption near the edge was often only half the measured."}, "notes": ["r²SCAN misplaces the f levels of La, so the transitions from or to them are unreliable.", "The nitrate ion also absorbs light near 4.1 eV, by an excitation within the ion, which a band gap leaves out (in water at 303 nm: Holliman et al., 2017, Sci. Rep. 7, 11105).", "Coordinates of k are in the reciprocal axes of the conventional cell.", "The remaining notes are on the crystal's structure and ground state.", "The gap in r²SCAN is typically 20 to 30% too narrow, by our tests."], "structure": {"cell": {"a": 11.292, "b": 21.328, "c": 12.326}, "sites": [["K", "16b", 0.057, 0.1022, 0], ["La", "8a", 0, 0, 0.5161], ["N", "8a", 0, 0, 0.7704], ["N", "16b", 0.0131, 0.2403, 0.3268], ["N", "16b", 0.0582, 0.0748, 0.3065], ["H", "16b", 0.0335, 0.3527, 0.9742], ["H", "16b", 0.067, 0.1418, 0.556], ["O", "8a", 0, 0, 0.8704], ["O", "16b", 0.0101, 0.3761, 0.0386], ["O", "16b", 0.0264, 0.2111, 0.7801], ["O", "16b", 0.0417, 0.4546, 0.2173], ["O", "16b", 0.0468, 0.4386, 0.8353], ["O", "16b", 0.0634, 0.2996, 0.858], ["O", "16b", 0.078, 0.1026, 0.221], ["O", "16b", 0.1093, 0.3089, 0.6191], ["O", "16b", 0.119, 0.2321, 0.3412]], "relaxed_in": "r²SCAN", "starting_structure": "a calculated one from the Materials Project"}, "values": {"refractive_index_at_long_wavelengths": 1.59, "electronic_permittivity": 2.52, "refractive_index_at_589_nm": 1.61, "refractive_index_at_589_nm_by_polarisation": {"along a": 1.66, "along b": 1.56, "along c": 1.6}, "birefringence_at_long_wavelengths": 0.085, "birefringence_at_589_nm": 0.091, "abbe_number": 42, "onset_of_direct_absorption_at_1_per_μm_eV": 5.65, "onset_above_band_gap_eV": 0.03, "onset_of_direct_absorption_at_10_per_μm_eV": 6.54, "direct_absorption_at_589_nm_per_μm": 0, "efficiency_of_an_ideal_solar_cell_0.5_μm_thick_by_direct_absorption_percent": 0.0}, "measured": ["Measured: refractive index 1.5702 (single crystal, at 400.5 nm, middle principal value).", "Measured: refractive index 1.5936 (single crystal, at 400.5 nm, greatest principal value).", "Measured: refractive index 1.5475 (single crystal, at 1050 nm, greatest principal value).", "Measured: refractive index 1.5387 (single crystal, at 647.6 nm, middle principal value).", "Measured: refractive index 1.582 (single crystal, at 365 nm, middle principal value).", "Measured: refractive index 1.6063 (single crystal, at 365 nm, greatest principal value).", "Measured: refractive index 1.5297 (single crystal, at 365 nm, least principal value)."], "ground_state": {"method": "r²SCAN", "program": "dft", "energy_above_hull_meV_per_atom": 0, "magnetic_order": "none"}, "notes_on_the_results": {"notes": ["Every transition is moved up by 1.50 eV, which makes the least direct gap 5.62 eV, as in HSE06. That is also its band gap.", "The transition across r²SCAN's least direct gap, at a point near k = (0.29, 0, 0), is weak: its Kane energy 2|p|²/m is 0.01 eV, as a mean over polarisations (0.04 along a, 0.00 along b and 0.00 along c). The first transition at that point whose mean Kane energy is 1 eV or more lies 1.24 eV higher.", "The polarisations' onsets lie close together: their spread, from where one reaches 1 per μm to where all do, is 0.05 eV.", "Up to 13 eV, the mean ε₂, smoothed by 0.1 eV, has peaks of 6.1 at 7.2 eV, 1.8 at 9.5 eV and 1.7 at 11.8 eV.", "The onsets share the error of HSE06's gap. In our tests on crystals other than halides to which it gave 4 to 6 eV, HSE06 missed 14 measured band gaps by 0.4 eV on average, nearly always too narrow, and 28 edges of absorption by as much, either way."]}, "run_times": {"this_property": ["HSE06 single point with band energies (58 atoms, 9 k-points, bands at 5 k-points): 93 s on 16 vCPUs (AMD EPYC).", "r²SCAN single point with independent-particle optics (58 atoms, 32 k-points, 347 bands, k·p interpolation between the k-points): 78 s on 16 vCPUs (AMD EPYC).", "r²SCAN single point with independent-particle optics (58 atoms, 32 k-points, 1 k-point for the optics, 120 empty bands): 39 s on 16 vCPUs (AMD EPYC).", "Together these used 56 vCPU-minutes."]}}